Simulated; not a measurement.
{"formula": "PbSe", "space_group": "Fm-3m", "property": "a dopant's or impurity's charge states, levels and formation energy", "of": {"defect": "V on Pb's site"}, "series": ["Guests on Pb's site in PbSe (Fm-3m)", "V on Pb's site in different crystals"], "results": {"r²SCAN+rVV10": {"method": {"name": "r²SCAN+rVV10 supercell at one k-point, searched from several starting structures in PBEsol, corrected for its size, and set against HSE06's band edges, with the energies of the states that are stable or nearly so from a larger supercell of 128 atoms at four k-points", "program": "VASP 6.6.1 for the supercells and the alignment of the band edges, and our DFT code for the host's permittivities, gap in HSE06 and competing phases, with our own scripts for the search, the relaxations and the size correction", "known_error": "As it's run here, against 45 measured levels of 3d metals on a site (19 in Si or Ge), this method was 0.21 eV off on average, or 17% of the gap (101% at worst), and mostly too high, where guessing mid-gap is 24% off. Any that it didn't find in the gap (8) count as at its edge. That missed our pass mark, since it often mistook the change from one guest to another. As it's run here, 30 levels of 3d metals were 0.19 eV from measured ones on average, or 22% of their mean depth, and mostly too high. Any that it didn't find in the gap (1) count as at its edge. For impurities of all sorts it missed our pass mark in Ge, since it lacked over a fifth of the levels and it often mistook the change from one guest to another: 29 levels were 24% of the gap off on average, and mostly too high. The tests of the method as it's run here weren't blind: the calculation, and our rules for which values count, were refined after results on those cases had been seen, though nothing was fitted to them. With earlier builds and no larger supercell, a blind test passed our mark on 28 levels of Ti to Cu, nearly all in tetrahedral semiconductors, whose depths were 0.18 eV from measured ones on average (21% of the mean depth), though both in gaps of over 3.5 eV were 0.8 eV too high. Formation energies were checked only for 8 interstitial 3d metals in Si, and were 0.43 eV (16%) from measured ones on average, and mostly too low.", "formation_energies": "They are VASP's, all lowered by 0.05 eV, which is our DFT code's difference from it on single points at a charge of 0, each with its own elements. That is because VASP's PAW files here are lighter."}, "values": {"host_band_gap_in_HSE06_eV": 0.72, "stable_charges": [1, 0], "transition_levels": [{"charges": "+1/0", "above_valence_band_eV": 0.22, "below_conduction_band_eV": 0.5}], "formation_energy_with_fermi_level_at_valence_band_top_eV": {"+2": 0.89, "+1": 0.63, "0": 0.85}, "formation_energy_with_fermi_level_in_mid_gap_eV": 0.85, "growth_for_these_energies": {"favours_the_defect": "most", "chemical_potentials_from_elements_at_0_K_eV": {"V": -1.16, "Pb": -0.34}, "in_equilibrium_with": ["solid VSe from the Materials Project"]}, "unpaired_electrons": {"+1": 2, "0": 3}, "capture_of_a_carrier": {"check_of_the_relaxation_energy": {"method": "r²SCAN+rVV10 in VASP, on its own structures, corrected for each cell's size", "in_the_first_supercell_at_one_k_point_eV": 0.21, "in_128_atoms_with_four_k_points_eV": 0.25}, "charge_before": 1, "captures": "electron", "zero_phonon_line_eV": 0.5, "relaxation_energy_eV": 0.21, "mean_phonon_energy_meV": 15, "huang_rhys_factor": 14.2, "classical_barrier_to_nonradiative_capture_eV": 0.1, "emission_peak_if_radiative_eV": 0.29, "emission_width_at_300_K_eV": 0.25}}, "bader_charges": {"method": "Bader's partition of r²SCAN+rVV10's density in our DFT code, on VASP's structures and spins, in units of e. They are usually much smaller than formal charges.", "by_the_cell's_charge": {"+1": {"guest": 1.42, "atom_that_it_replaces": 0.96, "nearest_neighbours": [{"element": "Se", "count": 6, "mean_charge": -0.96, "in_the_perfect_crystal": -0.96}]}, "0": {"guest": 1.22, "atom_that_it_replaces": 0.96, "nearest_neighbours": [{"element": "Se", "count": 6, "mean_charge": -0.99, "in_the_perfect_crystal": -0.96}]}}}, "second_code": {"method": "Our DFT code repeated the stable states in r²SCAN+rVV10 as single points on VASP's structures and spins, with its own PAW files and its own energies of the elements. It then searched each for a lower electronic state, with the spin free and the atoms held. The structures, the band edges, any change in a larger supercell and any hydrogen-like estimate are taken from the first calculation, so those aren't checked.", "levels_above_valence_band": {"(+1/0)": {"VASP_eV": 0.22, "dft_eV": 0.21, "difference_as_percent_of_the_gap": -1.4}}, "formation_energy_from_the_elements_in_mid_gap": {"VASP_eV": 0.08, "dft_eV": 0.03}, "search_by_charge": {"+1": "It found no state more than 0.05 eV lower.", "0": "It found no state more than 0.05 eV lower."}}}, "HSE06": {"method": {"name": "HSE06 supercell at one k-point, with the atoms relaxed from where r²SCAN+rVV10 left them after a search in PBEsol, and corrected for its size, with r²SCAN+rVV10's changes of energy in a larger supercell of 128 atoms at four k-points", "program": "Our DFT code, after the semilocal runs in VASP 6.6.1, with our own scripts for the search, the relaxations and the size correction", "known_error": "As it's run here, against 45 measured levels of 3d metals on a site (19 in Si or Ge), this method was 0.18 eV off on average, or 16% of the gap (101% at worst), where guessing mid-gap is 24% off. Any that it didn't find in the gap (7) count as at its edge. That missed our pass mark, since it often mistook the change from one guest to another. As it's run here, 30 levels of 3d metals were 0.18 eV from measured ones on average, or 21% of their mean depth. Any that it didn't find in the gap (5) count as at its edge. For impurities of all sorts it missed our pass mark in Ge, since it lacked over a fifth of the levels and it often mistook the change from one guest to another: 30 levels were 24% of the gap off on average, and mostly too high. The tests of the method as it's run here weren't blind: the calculation, and our rules for which values count, were refined after results on those cases had been seen, though nothing was fitted to them."}, "values": {"host_band_gap_eV": 0.72, "stable_charges": [1, 0], "transition_levels": [{"charges": "+1/0", "above_valence_band_eV": 0.02, "below_conduction_band_eV": 0.7}]}}, "DD-RSH-CAM": {"method": {"name": "DD-RSH-CAM supercell at one k-point, with the atoms relaxed from where r²SCAN+rVV10 left them after a search in PBEsol, and corrected for its size, with r²SCAN+rVV10's changes of energy in a larger supercell of 128 atoms at four k-points", "program": "Our DFT code, after the semilocal runs in VASP 6.6.1, with our own scripts for the search, the relaxations and the size correction", "known_error": "As it's run here, against 42 measured levels of 3d metals on a site (19 in Si or Ge), this method was 0.23 eV off on average, or 19% of the gap (89% at worst), where guessing mid-gap is 24% off. Any that it didn't find in the gap (7) count as at its edge. That missed our pass mark, since it often mistook the change from one guest to another. It gave no value for 3 more. As it's run here, 27 levels of 3d metals were 0.44 eV from measured ones on average, or 51% of their mean depth. We count that as a miss. Any that it didn't find in the gap (7) count as at its edge. It gave no value for 3 more, which may be the harder ones. For impurities of all sorts it missed our pass mark in Ge, since it lacked over a fifth of the levels and it often mistook the change from one guest to another: 30 levels were 23% of the gap off on average, and mostly too high. The tests of the method as it's run here weren't blind: the calculation, and our rules for which values count, were refined after results on those cases had been seen, though nothing was fitted to them."}, "values": {"host_band_gap_eV": 0.54, "stable_charges": [0], "transition_levels": []}}}, "formation_energy_from_the_elements_in_mid_gap": {"about": "The guest comes from its element at 0 K, and any atom that it replaces returns to its own, so no compound limits their chemical potentials. The Fermi level is in the middle of HSE06's gap, and each method has its own lowest charge there. The elements have r²SCAN's structures and magnetic orders in each method, but for weak moments and moves worth under 0.05 eV, and any change that r²SCAN found in a larger supercell is added in each. Unless it's noted otherwise, the r²SCAN and rev-vdW-DF2 values are VASP's, shifted by our DFT code's difference from it on single points in r²SCAN. The HSE06 value comes from the same code and supercells as its levels, with no dispersion forces. The rev-vdW-DF2 value comes from single points in VASP on r²SCAN's structures and spins, at each charge within 0.5 eV of the lowest in r²SCAN. HSE06's and rev-vdW-DF2's formation energies haven't been checked against measurements. The charge in mid-gap is 0 in r²SCAN+rVV10, 0 in HSE06, +1 in rev-vdW-DF2. HSE06's value rests on elemental V, and a hybrid is poorly suited to a metal with partly filled d bands.", "r²SCAN+rVV10": {"program": "VASP, shifted towards our DFT code", "charge": 0, "energy_eV": 0.03}, "HSE06": {"program": "our DFT code", "charge": 0, "energy_eV": -1.06, "by_charge_with_fermi_level_at_valence_band_top_eV": {"+1": -1.08, "0": -1.06}}, "rev-vdW-DF2": {"program": "VASP, shifted towards our DFT code", "charge": 1, "energy_eV": 0.71}, "agreement": {"on_the_sign": "they disagree", "spread_eV": 1.77, "spread_as_percent_of_the_mean_size": 295}}, "explaining_quantities": {"about": "These are for the first supercell, and the charges that came out stable, except those whose energy is only an estimate. Each functional relaxes from the last one's structure, and stops once it's predicted to gain under 8 meV more (16 in r²SCAN, after its first step), so distances may be a few hundredths of an Å off its own minimum, or still the last one's. One k-point can split bonds that should be equal, by as much as 6% for a soft centre in a narrow gap, and so a splitting of that size doesn't show a real distortion. A guest's move off its site may be false too. Orbitals are Kohn–Sham ones at the supercell's one k-point, which misses the band edges, and count from that functional's own valence-band top with no correction for the cell's charge, so they aren't transition levels. The nearest atoms needn't all be bonded.", "host_band_edges_on_r²SCAN+rVV10's_structure_with_the_mean_potentials_aligned": {"r²SCAN+rVV10": {"valence_band_top_eV": 0.0, "conduction_band_bottom_eV": 0.57}, "HSE06": {"valence_band_top_eV": -0.12, "conduction_band_bottom_eV": 0.6}}, "host_static_permittivity_in_r²SCAN_principal_values": [215.4, 215.4, 215.4], "r²SCAN+rVV10": {"moments_and_shares": "within VASP's atomic spheres", "nearest_atoms_of_the_replaced_atom_Å": {"Se": [3.07, 3.07, 3.07, 3.07, 3.07, 3.07]}, "by_charge": {"+1": {"nearest_atoms_Å": {"Se": [2.62, 2.65, 2.7, 2.74, 2.77, 2.84]}, "guest_off_its_site_Å": 0.03, "largest_move_of_a_host_atom_Å": 0.46, "the_cell's_moment_μB": 2, "moment_on_the_guest_μB": 2.12, "highest_filled_orbital": {"eV": -0.32, "percent_on_the_guest": 30}, "lowest_empty_orbital": {"eV": 0.14, "percent_on_the_guest": 71}}, "0": {"nearest_atoms_Å": {"Se": [2.74, 2.76, 2.76, 2.78, 2.89, 2.89]}, "guest_off_its_site_Å": 0.02, "largest_move_of_a_host_atom_Å": 0.35, "the_cell's_moment_μB": 3, "moment_on_the_guest_μB": 2.64, "highest_filled_orbital": {"eV": 0.17, "percent_on_the_guest": 77}, "lowest_empty_orbital": {"eV": 0.96, "percent_on_the_guest": 1}}}}, "HSE06": {"moments_and_shares": "Hirshfeld's and Voronoi's, in our DFT code", "nearest_atoms_of_the_replaced_atom_Å": {"Se": [3.07, 3.07, 3.07, 3.07, 3.07, 3.07]}, "by_charge": {"+1": {"nearest_atoms_Å": {"Se": [2.58, 2.61, 2.67, 2.69, 2.75, 2.79]}, "guest_off_its_site_Å": 0.04, "largest_move_of_a_host_atom_Å": 0.51, "the_cell's_moment_μB": 2, "moment_on_the_guest_μB": 2.05, "highest_filled_orbital": {"eV": -0.48, "percent_on_the_guest": 3}, "lowest_empty_orbital": {"eV": 0.93, "percent_on_the_guest": 66}}, "0": {"nearest_atoms_Å": {"Se": [2.74, 2.77, 2.78, 2.79, 2.89, 2.89]}, "guest_off_its_site_Å": 0.02, "largest_move_of_a_host_atom_Å": 0.35, "the_cell's_moment_μB": 3, "moment_on_the_guest_μB": 2.81, "highest_filled_orbital": {"eV": -0.32, "percent_on_the_guest": 15}, "lowest_empty_orbital": {"eV": 1.13, "percent_on_the_guest": 1}}}}, "DD-RSH-CAM": {"moments_and_shares": "Hirshfeld's and Voronoi's, in our DFT code", "nearest_atoms_of_the_replaced_atom_Å": {"Se": [3.07, 3.07, 3.07, 3.07, 3.07, 3.07]}, "by_charge": {"0": {"nearest_atoms_Å": {"Se": [2.76, 2.8, 2.8, 2.81, 2.9, 2.9]}, "guest_off_its_site_Å": 0.02, "largest_move_of_a_host_atom_Å": 0.32, "the_cell's_moment_μB": 3, "moment_on_the_guest_μB": 2.84, "highest_filled_orbital": {"eV": -0.43, "percent_on_the_guest": 3}, "lowest_empty_orbital": {"eV": 0.95, "percent_on_the_guest": 0}}}}}, "structure": {"host": {"relaxed_in": "r²SCAN+rVV10", "relaxed_by": "our DFT code", "cell": {"a": 6.141}, "sites": [["Pb", "4a", 0, 0, 0], ["Se", "4b", 0.5, 0.5, 0.5]], "starting_structure": "a measured one from the Crystallography Open Database"}, "defect_in_r²SCAN+rVV10": {"supercell_vectors_Å": [[9.211, 0.0, -9.211], [0.0, 9.211, -9.211], [9.211, 9.211, 0.0]], "the_16_nearest_atoms_from_the_guest_by_charge_Å": {"+1": [["Se", -0.01, 2.62, -0.03], ["Se", -0.01, -2.65, -0.03], ["Se", 2.7, -0.01, -0.02], ["Se", 0.0, 0.0, 2.74], ["Se", -2.77, -0.02, -0.03], ["Se", -0.03, -0.02, -2.84], ["Pb", -2.97, -3.03, 0.06], ["Pb", -2.94, 3.06, 0.06], ["Pb", 0.06, 3.06, -2.95], ["Pb", 0.06, -3.05, -2.98], ["Pb", -3.03, 0.01, -3.03], ["Pb", -2.99, 0.01, 3.11], ["Pb", 3.12, 0.01, -3.0], ["Pb", 0.09, -3.02, 3.13], ["Pb", 0.09, 3.06, 3.09], ["Pb", 3.15, -3.01, 0.07]], "0": [["Se", -0.03, 2.74, -0.03], ["Se", 2.76, 0.01, 0.0], ["Se", -0.01, 0.01, 2.76], ["Se", -0.04, -2.78, -0.04], ["Se", -2.89, 0.0, -0.03], ["Se", -0.04, 0.0, -2.89], ["Pb", -2.97, -3.04, 0.06], ["Pb", 0.06, -3.04, -2.97], ["Pb", -3.01, 0.02, -3.01], ["Pb", -2.95, 3.08, 0.06], ["Pb", 0.06, 3.08, -2.95], ["Pb", -2.96, 0.02, 3.1], ["Pb", 3.11, 0.02, -2.97], ["Pb", 0.08, -3.01, 3.12], ["Pb", 3.12, -3.01, 0.07], ["Pb", 0.08, 3.07, 3.1]]}}}, "notes": {"on all the methods": ["Charges from +3 to −1 were calculated, in a supercell of 54 atoms whose images lie 13.0 Å apart. There, at one mean-value k-point, away from Γ, VASP relaxed 64 defect structures with PBEsol, and then, with r²SCAN+rVV10, the best at each charge that the defect held. A relaxation stops, often at its first step in the second functional, once it is predicted to gain under 4 meV more in the first or 8 meV in the second (16 after its first step), and that gain is counted. One that runs out of steps may have up to 50 meV left. The size correction (after Kumagai and Oba) uses a static permittivity of over 200. Of the structures in PBEsol, 32 began from random distortions, at charges of +3, +2, +1 and 0. Where PBEsol left other forms near the best there, the lowest few were relaxed in r²SCAN+rVV10 too. Last, four in PBEsol began from the best structure of a nearby charge. That stage found no clearly lower state that is counted.", "Only the nearest neighbours are listed, so longer bonds may be left out.", "Every value leaves out spin–orbit coupling, which in r²SCAN+rVV10 narrows the host's gap by 0.54 eV (95%).", "The host was relaxed with its symmetry kept. On a coarser k-mesh that both codes took, VASP's gap with the supercell's PAW files differs from our DFT code's in HSE06 by +0.020 eV (+2.7%), and in DD-RSH-CAM by +0.061 eV (+11.4%). The conduction-band bottom is set by our DFT code's gap, so depths below it from VASP's cells would change by as much against VASP's own.", "DD-RSH-CAM's share of exact exchange comes from the electronic permittivity in r²SCAN, and wasn't made self-consistent. Fitted to the screening in the random-phase approximation on r²SCAN's bands, its inverse range is 1.19 Å⁻¹.", "Spin–orbit coupling closes the host's gap in r²SCAN, or nearly does, and may invert its bands, so that gap's change may understate how far the edges move.", "The search can still miss a lower structure. In 91 settled defects of a random sample, twelve further random starting structures at each charge that they held lowered the least energy at some Fermi level by over 0.1 eV in 11, in r²SCAN's first supercell. The median of those falls was 0.4 eV (17% of the gap), and the largest 1.9 eV. Counting unstable charges too, 27 of 424 states fell by over 0.1 eV. This record's values include no such further random structures.", "To scale any error here, 0.1 eV is 14% of this crystal's gap in HSE06. The tests and other runs of ours that the methods' notes cite mostly used earlier builds of the programs."], "on r²SCAN+rVV10": ["Aligned by the mean electrostatic potential, HSE06's valence-band top lies 0.12 eV below r²SCAN+rVV10's, and its conduction-band bottom 0.03 eV above r²SCAN+rVV10's, whose gap is 0.57 eV with the supercell's settings. Unless it is said below, a deep level stays put while those edges move, so its depth changes by that edge's shift.", "With r²SCAN+rVV10, VASP also relaxed the states that are stable or nearly so in a larger supercell, of 128 atoms whose images lie 17.4 Å apart, and corrected them likewise. That changed their energies by +0.16 eV at +2, +0.11 eV at +1 and +0.11 eV at 0. In that cell they and the perfect crystal were last relaxed with four k-points in place of one, which by itself changed their energies by up to 0.03 eV, except that a state with a trapped or a widely spread carrier kept one, and takes that change from a state without it. The results include those changes, while the structures and the relaxation that follows a capture are the first cell's. Any other charge takes the change of the nearest one that was repeated. Counting from the valence-band top, the first cell alone gave (+1/0) at 0.23 eV. A still larger cell might move the formation energy by up to as much again, either way.", "Where one more hole or electron leaves the structure and the other spins much as they were, the number of such carriers that are taken to move with their band edge grows by at most one, and beyond the stable charges it doesn't fall. ", "At a charge of +1, with two unpaired electrons and 87% of the atoms' spin on one V, it has 6 Se at 2.62 to 2.84 Å, where Pb had 6 Se at 3.07 Å. At a charge of 0, with three unpaired electrons and 95% of the atoms' spin on one V, it has 6 Se at 2.74 to 2.89 Å, where Pb had 6 Se at 3.07 Å.", "At a charge of +1 the defect can capture an electron from the conduction-band bottom, which frees 0.50 eV. The atoms then move, by 2.9 amu^½ Å in mass-weighted distance, and give 0.21 eV to phonons, so the emission peaks at 0.29 eV. Of that relaxation, 0.09 eV is the correction for the cell's size, mostly for the ions' polarisation beyond it. The motion and its forces are only those within the cell. By the forces that set off that motion, the phonons' mean energy is 15 meV, and so the Huang–Rhys factor is 14. That makes the band 0.13 eV wide at half its height in the cold, and 0.25 eV at 300 K. The two states' parabolas cross 0.10 eV up, which is the classical barrier to capture without light. Any error in HSE06's gap passes into these energies. Stiff modes rule the phonons' mean energy, so the Huang–Rhys factor is a lower bound. This isn't the light of a transition within V's own d or f shells, which wasn't calculated. In our tests of an earlier version of this method in GaN, emission peaks were 0.15 to 0.9 eV too low, or 4 to 26% of its gap.", "Where V has a partly filled d or f shell, its levels are less sure, since r²SCAN misplaces such a shell.", "At a charge of +3 and +2, where it isn't stable, the last carriers may be the band's own, which only so small a cell holds near the defect.", "The chemical potentials rest on energies at 0 K in r²SCAN+rVV10, by our DFT code, of the elements, the host and any competing phases, each relaxed within its symmetry and searched for lower magnetic states in small cells. Those phases were picked from lists of known and predicted crystals by earlier calculations and learned potentials' estimates, so one may have been missed. Unmeasured cells that seem to be only the host with a little of the guest weren't counted.", "The formation energy depends only on the difference between the two chemical potentials, and other pairs may give the same."], "on HSE06": ["Our DFT code then relaxed the perfect cell and four of the defect's structures in HSE06, on the same lattice but without dispersion forces. The perfect cell's atoms hardly moved. The valence-band top is the perfect cell's highest level, moved by HSE06's step from its k-point to the true top, and the gap of 0.7 eV is HSE06's by our DFT code.", "At each structure's end our DFT code searched for a lower electronic state, with the net spin free. The atoms were held in that search, so it can miss a state that is lower only once they have moved. At a charge of +3 it found a state 0.05 eV lower, with a net moment of 0.0 μB, which isn't counted, since a carrier is in a band or a wide orbital there, which gains too much by exchange with itself in so small a cell.", "With r²SCAN+rVV10, VASP also relaxed the states that are stable or nearly so in a larger supercell, of 128 atoms whose images lie 17.4 Å apart, and corrected them likewise. That changed their energies by +0.16 eV at +2, +0.11 eV at +1 and +0.11 eV at 0. In that cell they and the perfect crystal were last relaxed with four k-points in place of one, which by itself changed their energies by up to 0.03 eV, except that a state with a trapped or a widely spread carrier kept one, and takes that change from a state without it. HSE06 wasn't run in that cell, and its energies at those charges are given the same changes. Any other charge takes the change of the nearest one that was repeated.", "As the Fermi level rises through the gap, the defect's charge goes from +1 to 0. (+1/0) lies 0.02 eV above the valence-band top and 0.70 eV below the conduction-band bottom. No negative state was found to be stable in the gap.", "Counting from the valence-band top, the study from r²SCAN+rVV10's energies, in the same gap, has (+1/0) at 0.22 eV.", "At a charge of +1, with two unpaired electrons and 94% of the atoms' spin on one V, it has 6 Se at 2.58 to 2.79 Å, where Pb had 6 Se at 3.07 Å. At a charge of 0, with three unpaired electrons and 92% of the atoms' spin on one V, it has 6 Se at 2.74 to 2.89 Å, where Pb had 6 Se at 3.07 Å.", "In HSE06 some of the charge is in a band at a charge of +2, so that state is left out.", "The defect's own relaxation in HSE06 gained 0.13 eV at +3, 0.03 eV at +1 and 0.01 eV at 0.", "Where V has a partly filled d or f shell, its levels are less sure, since its starting structures and spins come from semilocal functionals, and a hybrid too can misplace such a shell.", "The level (+1/0) lies so near the valence-band top that the charge +1 may not be stable."], "on DD-RSH-CAM": ["Our DFT code then relaxed the perfect cell and four of the defect's structures in DD-RSH-CAM, on the same lattice but without dispersion forces. The perfect cell's atoms hardly moved. The valence-band top is the perfect cell's highest level, moved by DD-RSH-CAM's step from its k-point to the true top, and the gap of 0.5 eV is DD-RSH-CAM's by our DFT code. DD-RSH-CAM's share of exact exchange falls from 100% at short range to 6% at long range, which is the inverse of the crystal's electronic permittivity, and is half way between at 0.4 Å.", "At each structure's end our DFT code searched for a lower electronic state, with the net spin free. The atoms were held in that search, so it can miss a state that is lower only once they have moved. At a charge of +3 it found a state 0.76 eV lower, with a net moment of 0.0 μB, which isn't counted, since a carrier is in a band or a wide orbital there, which gains too much by exchange with itself in so small a cell.", "With r²SCAN+rVV10, VASP also relaxed the states that are stable or nearly so in a larger supercell, of 128 atoms whose images lie 17.4 Å apart, and corrected them likewise. That changed their energies by +0.16 eV at +2, +0.11 eV at +1 and +0.11 eV at 0. In that cell they and the perfect crystal were last relaxed with four k-points in place of one, which by itself changed their energies by up to 0.03 eV, except that a state with a trapped or a widely spread carrier kept one, and takes that change from a state without it. DD-RSH-CAM wasn't run in that cell, and its energies at those charges are given the same changes. Any other charge takes the change of the nearest one that was repeated.", "The defect is neutral at every Fermi level, with no level found in the gap. No positive state was found to be stable in the gap (though the crossing (+1/0) lies only 0.29 eV inside the valence band). No negative state was found to be stable in the gap.", "Counting from the valence-band top, the study from r²SCAN+rVV10's energies, in HSE06's gap of 0.7 eV, has (+1/0) at 0.22 eV. That puts (+1/0) 0.50 eV below HSE06's conduction-band bottom.", "At a charge of 0, with three unpaired electrons and 94% of the atoms' spin on one V, it has 6 Se at 2.76 to 2.90 Å, where Pb had 6 Se at 3.07 Å.", "In DD-RSH-CAM some of the charge is in a band at a charge of +2, so that state is left out.", "The defect's own relaxation in DD-RSH-CAM gained 0.05 eV at +3, 0.03 eV at +1 and 0.02 eV at 0.", "Where V has a partly filled d or f shell, its levels are less sure, since its starting structures and spins come from semilocal functionals, and a hybrid too can misplace such a shell."]}, "run_times": ["HSE06 single point, with a search for lower states, in our DFT code (54 atoms): 352 s on 8 vCPUs (AMD EPYC).", "HSE06 relaxation, with a search for lower states, in our DFT code, 5 runs (54 atoms): 225 to 5,107 s each on 8 vCPUs (AMD EPYC, Intel Xeon).", "HSE06 band edges of the host in our DFT code (2 atoms): 8 s on 16 vCPUs (AMD EPYC).", "DD-RSH-CAM single point, with a search for lower states, in our DFT code (54 atoms): 662 s on 8 vCPUs (Intel Xeon).", "DD-RSH-CAM relaxation, with a search for lower states, in our DFT code, 5 runs (54 atoms): 717 to 6,580 s each on 8 vCPUs (Intel Xeon).", "DD-RSH-CAM band edges of the host in our DFT code (2 atoms): 8 s on 16 vCPUs (AMD EPYC).", "HSE06 single point of a reference in our DFT code, 2 runs (1 atoms): 14 to 21 s each on 8 vCPUs (AMD EPYC).", "r²SCAN+rVV10 single point, with a search for lower states, in our DFT code, 3 runs (54 atoms): 60 to 162 s each on 8 vCPUs (AMD EPYC).", "r²SCAN+rVV10 single point of a reference in our DFT code, 2 runs (1 atoms): 3 to 4 s each on 8 vCPUs (AMD EPYC)."]}